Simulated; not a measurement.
{"formula": "Y3MnGaS7", "space_group": "P6_3", "property": "magnetic ordering temperature, exchange couplings and magnons", "method": {"name": "r²SCAN linear response, with a classical Monte Carlo", "program": "The DFT code and UppASD 6.0.2"}, "notes": ["These values belong to the calculated collinear order, which may well not be the real one, and another order would have others.", "The spins are turned slightly, with all the electrons free to relax, and the energy is mapped on E = −Σ J e·e over pairs of unit vectors, so a positive J favours parallel spins.", "The magnons are from linear spin-wave theory without anisotropy.", "The Curie–Weiss temperature is much rougher than an ordering temperature, and can have the wrong sign where couplings compete.", "A coupling's neighbours are the number of such pairs that an atom of its first site has, on average.", "With the same couplings, quantum spins S would have mean-field and Curie–Weiss temperatures (S + 1)/S times as large as these classical ones.", "The remaining notes are on the crystal's structure and ground state.", "r²SCAN can choose the wrong magnetic order, or give one to a crystal that really has none."], "caution": "Some of these results are doubtful; see the notes after them.", "structure": {"cell": {"a": 9.693, "c": 6.147}, "sites": [["Y", "6c", 0.1516, 0.3794, 0], ["Mn", "2a", 0, 0, 0.3211], ["Ga", "2b", "1/3", "2/3", 0.4251], ["S", "2b", "1/3", "2/3", 0.7907], ["S", "6c", 0.0912, 0.5724, 0.2658], ["S", "6c", 0.1044, 0.2425, 0.587]], "relaxed_in": "r²SCAN", "starting_structure": "a guess, made by putting other elements into another crystal's structure, and relaxing or resizing it with learned potentials"}, "values": {"neel_temperature_K": null, "mean_field_temperature_K": 351, "curie_weiss_temperature_K": -362, "model_keeps_the_order": true, "magnon_bandwidth_meV": 36, "fastest_magnon_speed_km_per_s": 17, "slowest_magnon_speed_km_per_s": 0.95, "mean_spins_with_what_they_induce_μB": {"Mn": 4.93}, "chief_couplings": [{"pair": "Mn–Mn", "distance_Å": 3.07, "neighbours": 2, "spins": "opposed", "J_meV": -45.9}, {"pair": "Mn–Mn", "distance_Å": 6.15, "neighbours": 2, "spins": "parallel", "J_meV": -0.6}, {"pair": "Mn–Mn", "distance_Å": 10.17, "neighbours": 12, "spins": "opposed", "J_meV": -0.03}]}, "ground_state": {"method": "r²SCAN", "program": "dft", "energy_above_hull_meV_per_atom": 12, "magnetic_order": "antiferromagnetic"}, "notes_on_the_results": {"notes": ["In this calculation it is an insulator.", "All of one atom's couplings add up to: Mn +90.8 meV. In such a sum each counts as positive where it favours this order. The model fades them out between 7 and 14 Å, and each sum is of the faded ones, though the chief couplings are given whole. In the model, parallel spins lie 92 meV per spin above this order, with the structure held.", "In the model this order is stable against every small turn, so no spiral, canting or other order lies lower.", "In a classical Monte Carlo (UppASD) it orders at 17 K, against 351 K in mean field. Its couplings of over a twentieth of the strongest join the spins only into chains. The Monte Carlo's figure then rests on what little holds the order together, and on the shape of the sample that was simulated, so it isn't given as a value. Whether and where the real crystal orders would also depend on quantum fluctuations and on the anisotropy, which is left out.", "The response is on a k-mesh of 45 points, with a smearing of 0.05 eV.", "For Cr, Mn, Fe and Ni, r²SCAN's couplings are usually too strong (judging by Alaei et al., arXiv:2504.15764). Classical spins order too low, which partly hides that in the temperature.", "The remaining notes are on the crystal's structure and ground state.", "Without a U, the gap in r²SCAN of a compound with moments on an open d shell can be several times too narrow."]}, "run_times": {"this_property": ["r²SCAN single point (24 atoms, 45 k-points, spin-polarised, light settings): 16 s on 16 vCPUs (AMD EPYC).", "r²SCAN single point with exchange couplings (24 atoms, 45 k-points, spin-polarised): 2.2 min on 16 vCPUs (Intel Xeon).", "UppASD, classical Heisenberg Monte Carlo temperature scan with the model's ground state and spin waves (2 spins and 50 couplings per cell, supercells of some thousands of spins): 2.7 min on 2 vCPUs (AMD EPYC).", "Together these used 46 vCPU-minutes."]}}